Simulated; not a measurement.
{"formula": "VAl3", "space_group": "I4/mmm", "property": "relaxed structure and ground state", "method": {"name": "optB86b-vdW", "program": "VASP 6.6.1", "in_general": "The crystal is relaxed with density functional theory in VASP, a plane-wave PAW code, using optB86b-vdW, a nonlocal van der Waals functional, with spin. DFT starts from a learned potential's guess (PET-MAD or PET-OMat) where that lies near the starting structure, and from the starting structure too where the guess goes far. A few collinear magnetic orders are tried wherever a moment survives, and the relaxation keeps the starting symmetry unless such an order lowers it. All this is at 0 K, for perfectly ordered crystals, without zero-point energy, spin–orbit coupling or a Hubbard U. VASP gives the energies, forces and stresses, and our own optimiser moves the atoms and the cell, with the stress corrected for the finite cutoff."}, "values": {"volume_Å3_per_atom": 14.59, "density_g_per_cm3": 3.75, "formation_energy_eV_per_atom": -0.284, "band_gap_eV": 0.0, "magnetic_order": "none"}, "structure": {"cell": {"a": 3.754, "c": 8.283}, "sites": [["V", "2a", 0, 0, 0], ["Al", "2b", 0, 0, 0.5], ["Al", "4d", 0, 0.5, 0.25]], "relaxed_in": "optB86b-vdW", "starting_structure": "a calculated one from the Materials Project", "before_relaxation": {"space_group": "I4/mmm", "cell": {"a": 3.741, "c": 8.238}, "sites": [["V", "2a", 0, 0, 0], ["Al", "2b", 0, 0, 0.5], ["Al", "4d", 0, 0.5, 0.25]]}}, "notes_on_the_results": {"notes": ["Relaxed VAl₃: space group I4/mmm, 4 atoms in the primitive cell, 14.59 Å³ per atom, 3.75 g/cm³", "Neighbours: V has 12 Al (4 at 2.65 and 8 at 2.79 Å) [cuboctahedron]. Al1 has 4 V at 2.65 Å and 8 Al at 2.79 Å [cuboctahedron]. Al2 has 8 Al (4 at 2.65 and 4 at 2.79 Å) and 4 V at 2.79 Å [cuboctahedron]. The shortest V–V distance is 3.75 Å.", "Formation energy: −0.284 eV per atom, from bcc V (space group Im-3m) and fcc Al (space group Fm-3m).", "Magnetism: no moments. No lower state came from starting with parallel or opposed spins.", "Band gap (optB86b-vdW): none, as the valence and conduction bands overlap, by at least 0.15 eV. The density of states at the Fermi level, averaged over about 0.1 eV, is 0.20 per eV per atom."]}, "run_times": {"this_calculation": ["VASP, optB86b-vdW single point, 11 runs (light settings): from 10 s (4 atoms, 400 k-points) to 67 s (8 atoms, 216 k-points, spin-polarised) on 16 vCPUs, summing to 5.9 min.", "The learned potential PET-OMat, finite-difference Hessian to precondition DFT's relaxation, 3 runs (4 atoms): 11 to 14 s each on 4 vCPUs (AMD EPYC), summing to 38 s.", "VASP, optB86b-vdW relaxation, 3 runs (4 atoms, 3 steps): from 36 s (147 k-points) to 98 s (2,025 k-points) on 16 vCPUs, summing to 3.2 min.", "VASP, optB86b-vdW single point with band energies (4 atoms, 864 k-points, bands at 796 k-points): 62 s on 16 vCPUs (AMD EPYC).", "Together these used 2.7 vCPU-hours."]}}